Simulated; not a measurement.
{"material": "Li2AgIn", "structure_type": "space group F-43m", "space_group": "F-43m (216)", "method": "Plane-wave PAW DFT, on a perfect, fully ordered crystal. r²SCAN, PBEsol and RPBE each relaxed it at 0 K within its space group, and searched its primitive cell for a lower electronic or magnetic state. Each keeps its own lattice. The main method is r²SCAN, whose lattice and moments any further method takes, with no such search. Spin–orbit coupling is left out unless it's named. Each film or square line is a flawless single crystal at 295 K, with the bulk's bands, and with walls that are assumed to scatter every electron diffusely. Grain boundaries, liners, surface states and confinement are left out, so the narrowest widths only show that model's limit. It's solved in the relaxation-time approximation, in which each state takes the transport time of the nearest patch of the Fermi surface in the bulk's full Boltzmann solution for scattering by phonons. A mean is over 192 evenly spread orientations, as for long grains in series.", "lab_check": "This model passed its lab check on elemental metals' films. With diffuse faces the main method differed from 16 measured rises in resistivity of thin single-crystal films, of 6 elemental metals and nearly all from one laboratory, by 39% on average (12 too low), where our limit for passing is 50%, and gave about half of the one magnet's. It differed from 12 less certain values by a factor of 1.5 on average. An earlier study of this model missed a stricter limit on more films. Lines are unchecked. No compound has a firm check.", "conventional_cell_by_method": {"r²SCAN": {"a_A": 6.5448}, "PBEsol": {"a_A": 6.4837}, "RPBE": {"a_A": 6.699}}, "primitive_cell_in_r²SCAN": {"vectors_A": [[0.0, 3.2724, 3.2724], [3.2724, 0.0, 3.2724], [3.2724, 3.2724, 0.0]], "fractional_sites": [["Li", 0.0, 0.0, 0.0], ["Li", 0.25, 0.25, 0.25], ["Ag", 0.5, 0.5, 0.5], ["In", 0.75, 0.75, 0.75]]}, "largest_difference_from_a_fuller_solution_on_the_Cartesian_axes_at_5_to_20_nm_percent": {"r²SCAN": 0.4, "PBEsol": 0.5, "RPBE": 0.4, "r²SCAN with spin–orbit coupling": 0.5}, "widths_nm": [2, 3, 4, 5, 7, 10, 15, 20, 30, 50], "mean_resistivity_uohm_cm": {"r²SCAN": {"bulk": 7.87, "film": [28.2, 22.1, 18.9, 16.9, 14.4, 12.5, 10.9, 10.1, 9.33, 8.7], "line": [54.5, 39.2, 31.4, 26.7, 21.3, 17.2, 14.0, 12.4, 10.8, 9.54]}, "PBEsol": {"bulk": 7.52, "film": [27.3, 21.4, 18.3, 16.3, 13.9, 12.1, 10.5, 9.75, 8.96, 8.34], "line": [53.2, 38.2, 30.6, 26.0, 20.7, 16.7, 13.5, 11.9, 10.4, 9.16]}, "RPBE": {"bulk": 9.73, "film": [31.6, 25.1, 21.5, 19.3, 16.7, 14.6, 12.9, 12.1, 11.3, 10.6], "line": [59.1, 42.9, 34.6, 29.7, 23.9, 19.5, 16.1, 14.4, 12.8, 11.5]}, "r²SCAN with spin–orbit coupling": {"bulk": 8.02, "film": [28.4, 22.4, 19.1, 17.1, 14.6, 12.7, 11.1, 10.3, 9.48, 8.86], "line": [54.8, 39.5, 31.7, 27.0, 21.5, 17.4, 14.2, 12.5, 10.9, 9.69]}}, "least_and_most_of_the_orientations_tried_in_r²SCAN_uohm_cm": {"film": {"5 nm": [14.9, 18.0], "10 nm": [11.7, 13.0], "20 nm": [9.77, 10.4]}, "line": {"5 nm": [22.8, 28.2], "10 nm": [15.7, 17.8], "20 nm": [11.8, 12.6]}}, "by_top_face_in_r²SCAN_uohm_cm": {"(001), with the current along [110]": {"film": {"5 nm": 17.6, "10 nm": 13.0, "20 nm": 10.4}, "line": {"5 nm": 27.9, "10 nm": 17.6, "20 nm": 12.4}}, "(001), with the current at right angles to [110]": {"film": {"5 nm": 17.6, "10 nm": 13.0, "20 nm": 10.4}, "line": {"5 nm": 27.9, "10 nm": 17.6, "20 nm": 12.5}}, "(110), with the current along [1-10]": {"film": {"5 nm": 14.9, "10 nm": 11.7, "20 nm": 9.77}, "line": {"5 nm": 27.9, "10 nm": 17.6, "20 nm": 12.4}}, "(110), with the current at right angles to [1-10]": {"film": {"5 nm": 15.9, "10 nm": 12.2, "20 nm": 10.1}, "line": {"5 nm": 27.1, "10 nm": 17.5, "20 nm": 12.5}}, "(111), with the current along [10-1]": {"film": {"5 nm": 17.7, "10 nm": 12.8, "20 nm": 10.2}, "line": {"5 nm": 28.2, "10 nm": 17.8, "20 nm": 12.6}}, "(111), with the current at right angles to [10-1]": {"film": {"5 nm": 17.7, "10 nm": 12.8, "20 nm": 10.2}, "line": {"5 nm": 26.3, "10 nm": 17.0, "20 nm": 12.3}}}, "mean_resistivity_of_a_10_nm_line": {"range_across_methods_as_percent_of_their_mean": 16.0, "over_copper's_in_the_same_functional": {"r²SCAN": 2.12, "PBEsol": 2.08, "RPBE": 2.25, "r²SCAN with spin–orbit coupling": 2.14}}, "mean_resistivity_of_a_5_nm_line": {"range_across_methods_as_percent_of_their_mean": 13.0, "over_copper's_in_the_same_functional": {"r²SCAN": 1.84, "PBEsol": 1.81, "RPBE": 1.92, "r²SCAN with spin–orbit coupling": 1.86}}, "run_times": ["r²SCAN relaxation of the crystal, with a search for lower electronic states, in the DFT code (4 atoms): 19 s on 32 vCPUs (AMD EPYC).", "PBEsol relaxation of the crystal, with a search for lower electronic states, in the DFT code (4 atoms): 19 s on 32 vCPUs (AMD EPYC).", "RPBE relaxation of the crystal, with a search for lower electronic states, in the DFT code (4 atoms): 20 s on 32 vCPUs (AMD EPYC).", "r²SCAN phonons and phonon-limited resistivity, in the DFT code (4 atoms): 426 s on 32 vCPUs (Intel Xeon).", "PBEsol phonons and phonon-limited resistivity, in the DFT code (4 atoms): 214 s on 32 vCPUs (Intel Xeon).", "RPBE phonons and phonon-limited resistivity, in the DFT code (4 atoms): 163 s on 32 vCPUs (AMD EPYC).", "r²SCAN with spin–orbit coupling phonons and phonon-limited resistivity, in the DFT code (4 atoms): 1,999 s on 32 vCPUs (Intel Xeon)."]}